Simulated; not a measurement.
{"formula": "PdPt", "space_group": "P4/mmm", "property": "magnetocrystalline anisotropy and orbital moments", "method": {"name": "r²SCAN with spin–orbit coupling, in the projected form, by second variation, summed by tetrahedra", "program": "dft", "known_error": "On 20 ferromagnetic metals in our tests, given their measured structures and orders, it had the measured easy direction for 16 and the anisotropy constant within a factor of two for 10, but another order can reverse its sign. r²SCAN has no unique form for spins that can tilt. On 60 random magnets with small cells, in the DFT code but with smearing, older PAW data and coarser k-meshes, the spin–orbit part in its multicollinear form, which we trust less, differed from the projected form's by a median of 21%, and had the other sign for 6. In the projected form, second variation came within 10% of self-consistent runs for 56 of the 58 of those that had both."}, "notes": ["The anisotropy field is 2K/M, the magnetic hardness is √(K/μ₀M²), and the bound on the energy product is for a coercivity as large as that field.", "With so heavy an element, second variation can be a third off a self-consistent result.", "The anisotropy is for 0 K, and includes the dipolar energy. We haven't tested the orbital moments against measurements."], "caution": "The crystal's structure or ground state is in some doubt; see the notes after the results.", "structure": {"cell": {"a": 2.769, "c": 3.933}, "sites": [["Pd", "1a", 0, 0, 0], ["Pt", "1d", 0.5, 0.5, 0.5]], "relaxed_in": "r²SCAN", "starting_structure": "a calculated one from the Alexandria database"}, "values": {"anisotropy_constant_MJ_per_m3": 1.94, "anisotropy_energy_meV_per_magnetic_atom": 0.18, "easy_axis": "c", "direction_is_clear_of_the_k_point_error": true, "anisotropy_field_T": 18, "magnetic_hardness_parameter": 5.71, "bound_on_the_energy_product_kJ_per_m3": 15, "spin_magnetisation_T": 0.27, "orbital_moments_μB": {"spins along c": {"Pd": -0.003, "Pt": 0.105}, "spins along a": {"Pd": -0.023, "Pt": 0.146}}}, "ground_state": {"method": "r²SCAN", "program": "dft", "energy_above_hull_meV_per_atom": 8, "magnetic_order": "ferromagnetic", "kind_of_order_is_decided_in_this_method": false}, "notes_on_the_results": {"notes": ["Spin–orbit coupling is added to the collinear state by second variation. In r²SCAN the spin moments within atomic spheres are Pd 0.36, Pt 0.38 μB. The magnetic atoms are taken to be those of Pd and Pt.", "The easy axis is c. Spins at right angles to it, along a, cost 0.182 meV per magnetic atom more, so K = 1.94 MJ/m³, to within about 0.21 from the k-points and how they are summed.", "In meV per magnetic atom, the energy along a less that along c is made of +0.171 from spin–orbit coupling in second variation with smearing, +0.011 from removing the smearing and +0.000 from the dipolar fields between the atoms (without a sample's shape). Half the change in each element's spin–orbit energy is Pd +0.027, Pt −0.129. That splits what two elements cause together equally between them, and would add up to the first part if second order were exact. Here the shares add up to −0.102, which is far from it, so they are at best a rough guide to which element causes the anisotropy.", "Orbital moments are means over a site's atoms, projected on orthogonalised (Löwdin) atomic orbitals, in second variation, and positive where parallel to the atom's spin.", "The dipolar part is summed over the spin density of the run without spin–orbit coupling. It leaves out each atom's field on itself, taking an atom to be all the points that lie nearest to it.", "In its projected form, r²SCAN sees the spin density only along the direction that is being tested, so a tilt of the spins away from that direction has no exchange field.", "By the DFT code's own check, second variation's spin–orbit part may be off even in sign, through terms of higher order in the coupling or too coarse a k-mesh.", "The finest k-mesh has 37,044 points. The directions' energies are summed on it by tetrahedra, which have no smearing but converge more slowly with the k-mesh. The density, the spin and orbital moments and the elements' shares have a Gaussian smearing of 0.1 eV. The PAW data and the cutoff, of 627 eV, are the defaults of the DFT code.", "The remaining notes are on the crystal's structure and ground state.", "The crystal lies 8 meV per atom above another structure of this formula, one from the Materials Project in space group R-3m.", "The magnetic order is undecided, since the lowest states are too close to rank with confidence. DFT often gives a metal weak moments that the real one lacks, so this one's may not be real.", "The moments vanish in a run with spin–orbit coupling, so the magnetic order that is given may exist only without it."]}, "run_times": {"this_property": ["r²SCAN single point (2 atoms, 1,372 k-points, spin-polarised): 15 s on 4 vCPUs (Intel Xeon).", "NumPy and SciPy, dipolar sum over the spin density: 2 s on 4 vCPUs (Intel Xeon).", "r²SCAN single point with force-theorem magnetic anisotropy, continued from the converged state, 2 runs (2 atoms, 1,372 k-points, spin-polarised): 88 s (10,976-point k-mesh for the non-self-consistent bands) and 2.6 min (37,044-point k-mesh for the non-self-consistent bands) on 4 vCPUs (Intel Xeon).", "Together these used 18 vCPU-minutes."]}}